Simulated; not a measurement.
{"formula": "Zr3Co2AuAl3", "space_group": "P-62m", "property": "relaxed structure and formation energy", "method": {"name": "r²SCAN", "program": "our DFT code", "known_error": "On magnetic metals in our tests, it missed measured formation enthalpies by 0.08 eV per atom and volumes by 2% on average. Its competing phases and elements may have used any of our builds. Put on one zero, their energies agreed within 0.13 meV per atom in nine of ten, but about one magnetic run in fifty ended in another state."}, "notes": ["A learned potential took the relaxation's first steps, and DFT finished it. No distortion of lower symmetry was looked for, except any that an order of spins or orbitals brings, so the crystal may be unstable against one.", "The values with spin–orbit coupling rest on a further run, with no atom moved and the spins started along c. All the others leave it out. In our tests on six compounds, our DFT code and VASP differed by 0.01 eV per atom on average in the coupling's effect on the formation energy.", "The hull is built from a list of measured and predicted phases of these elements, in the same method. Most of those were relaxed by a learned potential and then loosely by DFT, which in a few left the potential's cell as it was.", "In our tests the cohesive energies of 22 transition metals missed by 0.4 eV per atom on average, and a compound carries its elements' errors in proportion.", "The states at the Fermi level are averaged over about 0.1 eV.", "The formation energy is relative to ω-Zr (lower in r²SCAN than its usual form), ferromagnetic fcc Co (lower in r²SCAN than its usual form), fcc Au and fcc Al.", "Our list of phases has no other structure of this formula, so none was compared.", "r²SCAN puts the magnetic metals Cr, Fe and Co too low in energy beside many of their compounds, so one that has been made can seem unstable, most of all where that element is among its competing phases. In our tests, the formation energies of CoSb, Co₂P, Zr₂Co, HfCo₂, FeGe, FeSi and Cr₃Si lay about 0.1 to 0.2 eV per atom above measured ones, but those of Pt's alloys with Cr or Fe (CrPt₃, FePt, FePt₃ and Fe₃Pt) lay about as far below.", "r²SCAN can give a metal moments that are too large, or that the real one lacks, and can choose the wrong order."], "values": {"formation_energy_eV_per_atom": -0.562, "energy_above_hull_meV_per_atom": 25, "cohesive_energy_eV_per_atom": 5.09, "band_gap_eV": 0.0, "states_at_fermi_level_per_eV_per_atom": 0.21, "unenhanced_sommerfeld_coefficient_mJ_per_K2_per_mol_of_atoms": 0.49, "density_g_per_cm3": 7.33, "volume_Å3_per_atom": 16.84, "magnetic_order": "antiferromagnetic", "kind_of_order_is_decided_in_this_method": true, "net_moment_μB_per_formula_unit": 0.0, "formation_energy_with_spin_orbit_eV_per_atom": -0.575, "band_gap_with_spin_orbit_eV": 0.0, "states_at_fermi_level_with_spin_orbit_per_eV_per_atom": 0.21, "dimensions_of_bonding": 3, "is_polar": false, "nearest_neighbours_Å": {"Au–Al": 2.6, "Co–Al": 2.63, "Zr–Co": 2.77}, "neighbours": {"Zr": "4 Co at 2.77 Å, 6 Al (2 at 2.86 and 4 at 3.08 Å), 1 Au at 2.90 Å and 2 Zr at 3.40 Å", "Co": "3 Al at 2.63 Å and 6 Zr at 2.77 Å", "Au": "6 Al at 2.60 Å and 3 Zr at 2.90 Å", "Al": "2 Au at 2.60 Å, 2 Co at 2.63 Å and 6 Zr (2 at 2.86 and 4 at 3.08 Å)"}, "shortest_distances_of_other_pairs_Å": {"Co–Co": 3.4, "Au–Au": 3.4, "Al–Al": 3.4}, "lowest_mixture_of_other_formulas": [{"formula": "Co2ZrAl", "space_group": "Fm-3m", "share_of_atoms": 0.444, "formation_energy_eV_per_atom": -0.513, "structure_is_from": "the Materials Project"}, {"formula": "Zr2AuAl3", "space_group": "R-3m", "share_of_atoms": 0.381, "formation_energy_eV_per_atom": -0.683, "structure_is_by_analogy": true}, {"formula": "Zr4AuAl2", "space_group": "Cmmm", "share_of_atoms": 0.111, "formation_energy_eV_per_atom": -0.539, "structure_is_from": "our own calculations"}, {"formula": "ZrAu", "space_group": "P4/nmm", "share_of_atoms": 0.064, "formation_energy_eV_per_atom": -0.599, "structure_is_by_analogy": true}], "energy_above_that_mixture_meV_per_atom": 25}, "structure": {"cell": {"a": 7.174, "c": 3.401}, "sites": [["Zr", "3f", 0.4048, 0, 0], ["Co", "2d", "1/3", "2/3", 0.5], ["Au", "1a", 0, 0, 0], ["Al", "3g", 0.7259, 0, 0.5]], "relaxed_in": "r²SCAN", "before_relaxation": {"source": "a calculated one from the Open Quantum Materials Database", "space_group": "P-62m", "cell": {"a": 7.072, "c": 3.504}, "sites": [["Zr", "3f", 0.4109, 0, 0], ["Co", "2d", "1/3", "2/3", 0.5], ["Au", "1a", 0, 0, 0], ["Al", "3g", 0.7277, 0, 0.5]]}}, "notes_on_the_results": {"notes": ["Its electrons could fill whole bands, but these overlap the next by at least 1.20 eV."]}, "run_times": {"relaxation_and_ground_state": ["The learned potential PET-OMat, first guess at the structure, which DFT may not use (9 atoms): 8 s on 4 vCPUs (AMD EPYC).", "Our DFT code, r²SCAN single point, 5 runs (9 atoms): from 11 s (432 k-points, light settings) to 32 s (735 k-points, spin-polarised) on 4 vCPUs (AMD EPYC), summing to 98 s.", "Our DFT code, r²SCAN single point, 9 runs (spin-polarised): from 16 s (9 atoms, 735 k-points) to 41 s (36 atoms, 108 k-points, light settings) on 16 vCPUs (AMD EPYC), summing to 4.1 min.", "Our DFT code, r²SCAN relaxation, 3 runs (9 atoms, spin-polarised): from 16 s (297 k-points, 5 steps) to 22 s (297 k-points, 6 steps) on 16 vCPUs (AMD EPYC), summing to 57 s.", "Our DFT code, r²SCAN single point with band energies (9 atoms, 735 k-points, bands at 176 k-points, spin-polarised): 22 s on 16 vCPUs (AMD EPYC).", "Our DFT code, r²SCAN single point with density of states (9 atoms, 144 k-points, 1,152-point k-mesh for the density of states, spin-polarised): 13 s on 16 vCPUs (AMD EPYC).", "Our DFT code, r²SCAN+SOC single point with density of states (9 atoms, 144 k-points, 1,152-point k-mesh for the density of states): 29 s on 16 vCPUs (AMD EPYC).", "Together these used 1.7 vCPU-hours."]}}